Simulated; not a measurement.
{"formula": "CuGeTe4", "space_group": "C2/m", "property": "plasma frequency and Fermi velocity", "method": {"name": "r²SCAN+rVV10", "program": "The DFT code and BoltzTraP2 26.3.1", "known_error": "In our tests on 28 metals, its plasma frequencies missed the measured ones by 13% in the median and were mostly too high, most of all in the magnets Fe and FeSn, at 1.7 and 2.6 times the measured."}, "notes": ["BoltzTraP2 interpolated the bands from 2921 irreducible k-points. The sums over the Fermi surface are at 300 K, without spin–orbit coupling. The plasma frequency is Drude's, unscreened. All electrons are taken to have one mean free path λ, which isn't calculated. Correlations that make electrons heavier are left out."], "values": {"plasma_frequency_eV": 6.63, "rms_fermi_velocity_1e5_m_per_s": 8.69, "resistivity_times_mean_free_path_1e-16_ohm_m2": 10.2, "lowest_plasma_frequency_eV": 5.88, "highest_plasma_frequency_eV": 7.29, "resistivity_times_mean_free_path_along_best_axis_1e-16_ohm_m2": 8.63, "resistivity_times_mean_free_path_along_worst_axis_1e-16_ohm_m2": 12.5}, "structure": {"cell": {"a": 12.665, "b": 4.086, "c": 7.015, "beta": 123.88}, "sites": [["Cu", "2a", 0, 0, 0], ["Ge", "2d", 0, 0.5, 0.5], ["Te", "4i", 0.1421, 0, 0.8266], ["Te", "4i", 0.3571, 0, 0.7]], "relaxed_in": "r²SCAN+rVV10", "starting_structure": "a calculated one from the Alexandria database"}, "ground_state": {"method": "r²SCAN+rVV10", "program": "dft", "energy_above_hull_meV_per_atom": 98, "magnetic_order": "none"}, "notes_on_the_results": {"notes": ["The plasma frequency is 7.29 eV at 11° from the normal to the bc plane, 6.65 along b and 5.88 at 11° from c, with a root mean square of 6.63. On their own k-mesh, these sums have 0.56 states per eV and atom at the Fermi level.", "The resistivity times λ is 8.63 × 10⁻¹⁶ Ω m² at 10° from the normal to the bc plane, 10.1 along b and 12.5 at 10° from c, with a harmonic mean of 10.2."]}, "run_times": {"this_property": ["r²SCAN+rVV10 single point with band energies, 8 runs (6 atoms, 288 k-points): from 8 s (bands at 152 k-points) to 37 s (bands at 1,461 k-points) on 16 vCPUs, summing to 2.4 min.", "BoltzTraP2, band interpolation and Boltzmann transport, 4 runs (6 atoms, 5 bands): from 10 s (418 irreducible k-points) to 55 s (2,921 irreducible k-points) on 4 vCPUs (AMD EPYC), summing to 90 s.", "Together these used 44 vCPU-minutes."]}}